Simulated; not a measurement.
{"formula": "CaGe", "space_group": "Cmcm", "property": "vacancy", "of": {"defect": "Ge vacancy", "charge": 0}, "method": {"name": "r²SCAN supercell, relaxed in a fixed cell", "program": "dft", "known_error": "In 25 pure metals the vacancy's energy was 0.3 eV from the measured one on average and up to 1.1 eV off; no alloy or metallic compound was checked, and of magnetic compounds only two oxides, whose O vacancies were 0.3 and 0.9 eV too high."}, "notes": ["It is in a supercell of 48 atoms that repeats every 10.8 Å.", "Its cell was run without spin, so no moment was looked for.", "In the compound the chemical potential of Ge is at most its element's, and wherever it is lower, the vacancy costs less by as much."], "structure": {"cell": {"a": 4.559, "b": 10.782, "c": 4.006}, "sites": [["Ca", "4c", 0, 0.1362, 0.25], ["Ge", "4c", 0, 0.4243, 0.25]], "relaxed_in": "r²SCAN", "starting_structure": "a calculated one from the Materials Project"}, "values": {"formation_energy_with_its_atom_put_in_its_element_eV": 1.87, "the_same_with_no_atom_moved_eV": 2.06, "element_as": "Ge (space group Fd-3m)", "change_of_net_moment_muB": null}, "ground_state": {"method": "r²SCAN", "program": "dft", "energy_above_hull_meV_per_atom": 0, "magnetic_order": "none"}, "notes_on_the_results": {"notes": ["Relaxing moves the nearest atoms: 2 Ge by 0.10 Å inwards.", "A learned potential (PET-OMat) gave DFT its first guess, and found no other low minimum by pushing the atoms around this vacancy."]}, "run_times": {"this_property": ["The learned potential PET-OMat, relaxations of a supercell with a vacancy (47 atoms, 1 defect position): 22 s on 16 vCPUs (AMD EPYC).", "r²SCAN relaxation in a fixed cell, 2 runs (16 k-points, 4 steps): 31 s (48 atoms) and 38 s (47 atoms) on 16 vCPUs (AMD EPYC).", "r²SCAN single point, 2 runs (4 atoms): 6 s (192 k-points) and 14 s (1,728 k-points) on 4 vCPUs (AMD EPYC).", "r²SCAN single point, 2 runs (47 atoms): 18 s (16 k-points) and 98 s (144 k-points) on 16 vCPUs (AMD EPYC).", "Together these used 57 vCPU-minutes.", "Its runs, timed or not, include those on the perfect crystal, but not any shared ones behind its element's energy."]}}